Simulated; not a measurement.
{"formula": "K3Mo10O30", "space_group": "C2/m", "property": "relaxed structure and ground state", "method": {"name": "BLYP", "program": "dft", "in_general": "The crystal is relaxed with density functional theory in a plane-wave PAW code, using BLYP, a GGA functional, with spin. DFT starts from a learned potential's guess (PET-MAD or PET-OMat) where that lies near the starting structure, and from the starting structure too where the guess goes far. A few collinear magnetic orders are tried wherever a moment survives, and the relaxation keeps the starting symmetry unless such an order lowers it. All this is at 0 K, for perfectly ordered crystals, without zero-point energy, spin–orbit coupling, a Hubbard U or long-range dispersion forces."}, "values": {"volume_Å3_per_atom": 15.68, "density_g_per_cm3": 3.83, "formation_energy_eV_per_atom": -2.164, "band_gap_eV": 0.0, "magnetic_order": "none"}, "structure": {"cell": {"a": 19.565, "b": 7.624, "c": 10.551, "beta": 121.04}, "sites": [["K", "2a", 0, 0, 0], ["K", "4i", 0.3148, 0, 0.7651], ["Mo", "4i", 0.2784, 0, 0.3312], ["Mo", "8j", 0.0748, 0.2452, 0.4532], ["Mo", "8j", 0.1396, 0.251, 0.847], ["O", "4e", 0.25, 0.25, 0], ["O", "4i", 0.0773, 0, 0.4854], ["O", "4i", 0.1437, 0, 0.8306], ["O", "4i", 0.1862, 0, 0.1713], ["O", "4i", 0.2579, 0, 0.4721], ["O", "4i", 0.3449, 0, 0.1884], ["O", "4i", 0.4179, 0, 0.5143], ["O", "8j", 0.0392, 0.2517, 0.6485], ["O", "8j", 0.0951, 0.2765, 0.9488], ["O", "8j", 0.093, 0.2449, 0.3111], ["O", "8j", 0.1812, 0.2608, 0.6536]], "relaxed_in": "BLYP", "starting_structure": "a measured one from the Crystallography Open Database", "before_relaxation": {"space_group": "C2/m", "cell": {"a": 18.255, "b": 7.564, "c": 9.894, "beta": 117.6}, "sites": [["K", "2a", 0, 0, 0], ["K", "4i", 0.3118, 0, 0.7803], ["Mo", "4i", 0.2741, 0, 0.3264], ["Mo", "8j", 0.0795, 0.2446, 0.4572], ["Mo", "8j", 0.1385, 0.2501, 0.8463], ["O", "4e", 0.25, 0.25, 0], ["O", "4i", 0.0801, 0, 0.4891], ["O", "4i", 0.1412, 0, 0.8305], ["O", "4i", 0.1809, 0, 0.1633], ["O", "4i", 0.2502, 0, 0.474], ["O", "4i", 0.3437, 0, 0.187], ["O", "4i", 0.4109, 0, 0.5067], ["O", "8j", 0.0379, 0.254, 0.6459], ["O", "8j", 0.0884, 0.2821, 0.9508], ["O", "8j", 0.1014, 0.2444, 0.3085], ["O", "8j", 0.1853, 0.2578, 0.661]]}}, "measured": ["Measured at an unlisted temperature: a = 18.255 Å, b = 7.564 Å, c = 9.894 Å and β = 117.60° (Zeitschrift für Kristallographie 149, 127, 1979; COD 8103530). The relaxed volume is 11.4% larger. In the measured cell, the relaxed fractional coordinates put every atom within 0.19 Å of its measured place."], "notes_on_the_results": {"notes": ["Relaxed K₃Mo₁₀O₃₀: space group C2/m, 43 atoms in the primitive cell, 15.68 Å³ per atom, 3.83 g/cm³", "Neighbours: K1 has 10 O (4 at 3.04, 2 at 3.12 and 4 at 3.38 Å) [2 more O at 4.03 Å]. K2 has 7 O at 2.69 to 3.10 Å. Mo1 has 6 O (2 at 1.72 to 1.73, 2 at 1.96 and 2 at 2.40 to 2.45 Å, the nearest two 105° apart) [MoO₆ octahedron, uneven bonds, angles 72 to 105°]. Mo2 has 6 O (5 at 1.71 to 2.07 and 1 at 2.49 Å) [MoO₆ octahedron, uneven bonds, angles 74 to 110°]. Mo3 has 6 O (1 at 1.71, 4 at 1.92 to 2.00 and 1 at 2.56 Å) [MoO₆ octahedron, uneven bonds, angles 71 to 103°]. O1, O2 and O3 have 2 Mo at 1.90 to 1.93 Å (161 to 180° apart). O4 has 1 Mo at 1.72 Å and 1 K at 3.12 Å. O5 has 1 Mo at 1.73 Å and 1 K at 2.69 Å. O6 and O8 have 3 Mo (2 at 1.91 to 2.00 and 1 at 2.45 to 2.49 Å, the nearest two 145° apart). O7 has 3 Mo (2 at 1.97 and 1 at 2.40 Å, the nearest two 163° apart). O9 and O10 have 1 Mo at 1.71 Å and 2 K at 3.03 to 3.38 Å. O11 has 3 Mo (1 at 1.96, 1 at 2.07 and 1 at 2.56 Å, the nearest two 107° apart) and 1 K at 3.00 Å. The shortest Mo–Mo distance is 3.23 Å.", "Formation energy: −2.164 eV per atom, from bcc K (space group Im-3m), bcc Mo (space group Im-3m) and O₂ molecules.", "Magnetism: no moments. No lower state came from starting with parallel or opposed spins.", "Band gap (BLYP): none, so it is a metal. Its Fermi level lies about 1.1 eV above a gap of about 0.7 eV, with 3 electrons between them for every 43 atoms. The density of states at the Fermi level, averaged over about 0.1 eV, is 0.10 per eV per atom."]}, "run_times": {"this_calculation": ["The learned potential PET-MAD, first guess at the structure, which DFT may not use (43 atoms): 21 s on 4 vCPUs (AMD EPYC).", "BLYP single point, 16 runs: from 9 s (43 atoms, 36 k-points, light settings) to 73 s (43 atoms, 36 k-points, spin-polarised, light settings) on 16 vCPUs, summing to 8.1 min.", "BLYP relaxation, 2 runs (43 atoms, 72 k-points): 31 s (2 steps) and 65 s (9 steps) on 16 vCPUs (Intel Xeon).", "BLYP single point with band energies (43 atoms, 72 k-points, bands at 110 k-points): 95 s on 16 vCPUs (Intel Xeon).", "Together these used 3.0 vCPU-hours."]}}